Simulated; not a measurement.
{"formula": "Cs2DyErSe4", "space_group": "P-3m1", "property": "relaxed structure and formation energy", "method": {"name": "r²SCAN+rVV10", "program": "our DFT code"}, "notes": ["A learned potential took the relaxation's first steps, and DFT finished it. No distortion of lower symmetry was looked for, except any that an order of spins or orbitals brings, so the crystal may be unstable against one.", "The hull is built from a list of measured and predicted phases of these elements, in the same method. Most of those were relaxed by a learned potential and then loosely by DFT, which in a few left the potential's cell as it was.", "A label such as Se1 counts that element's sites, in the structure's order.", "The formation energy is relative to bcc Cs, hcp Dy (taken without spin, though weak 5d moments would lower that metal by about 20 meV per atom in r²SCAN with 4f frozen), hcp Er (taken without spin, though weak 5d moments would lower that metal by about 20 meV per atom in r²SCAN with 4f frozen) and trigonal Se.", "Our list of phases has no other structure of this formula, so none was compared.", "Dy and Er are calculated as trivalent, with their 4f electrons held in the core, so those moments and levels are left out. Their PAW files are pslibrary's, regenerated with an added f projector that was set by agreement with VASP.", "Holding 4f in the core leaves false steps in formation energy from one lanthanide to the next. The energy above the hull mostly cancels these steps. A frozen 4f shell overstates the lanthanides' contraction. In our r²SCAN tests against measured cells, insulators' volumes were typically 2% too large with Pr or Nd and 1 to 2% too small with Dy to Tm, against 0.5% too large with Y, La or Lu.", "The gap in r²SCAN+rVV10 is usually too narrow, but the 4f levels that are left out, above all Pr's and Tb's, can really lie inside a wide gap, and make the real one narrower still."], "values": {"formation_energy_eV_per_atom": -2.041, "energy_above_hull_meV_per_atom": 0, "band_gap_eV": 2.16, "gap_is_direct": false, "least_direct_gap_eV": 2.89, "density_g_per_cm3": 6.03, "volume_Å3_per_atom": 31.4, "magnetic_order_without_4f_moments": "none", "dimensions_of_bonding": 3, "is_polar": false, "nearest_neighbours_Å": {"Er–Se": 2.86, "Dy–Se": 2.87, "Cs–Se": 3.55}, "neighbours": {"Cs": "6 Se at 3.55 Å [distorted CsSe₆ trigonal prism]", "Dy": "6 Se at 2.87 Å [DySe₆ octahedron, angles 87 to 93°]", "Er": "6 Se at 2.86 Å [ErSe₆ octahedron, angles 86 to 94°]", "Se1": "3 Er at 2.86 Å and 3 Cs at 3.55 Å", "Se2": "3 Dy at 2.87 Å and 3 Cs at 3.55 Å"}, "lowest_mixture_of_other_formulas": [{"formula": "CsDySe2", "space_group": "P6_3/mmc", "share_of_atoms": 0.5, "formation_energy_eV_per_atom": -2.046, "structure_is_by_analogy": true}, {"formula": "CsErSe2", "space_group": "R-3m", "share_of_atoms": 0.5, "formation_energy_eV_per_atom": -2.033, "structure_is_by_analogy": true}], "energy_above_that_mixture_meV_per_atom": -2}, "structure": {"cell": {"a": 4.182, "c": 16.585}, "sites": [["Cs", "2d", "1/3", "2/3", 0.2508], ["Dy", "1a", 0, 0, 0], ["Er", "1b", 0, 0, 0.5], ["Se", "2d", "1/3", "2/3", 0.5922], ["Se", "2d", "1/3", "2/3", 0.906]], "relaxed_in": "r²SCAN+rVV10", "before_relaxation": {"source": "a calculated one from the Open Quantum Materials Database", "space_group": "P-3m1", "cell": {"a": 4.24, "c": 16.676}, "sites": [["Cs", "2d", "1/3", "2/3", 0.2505], ["Dy", "1a", 0, 0, 0], ["Er", "1b", 0, 0, 0.5], ["Se", "2d", "1/3", "2/3", 0.5919], ["Se", "2d", "1/3", "2/3", 0.9066]]}}, "notes_on_the_results": {"notes": ["Through its 6 Se, Dy shares edges with 6 Dy. Through its 6 Se, Er shares edges with 6 Er. That count leaves out Cs.", "No moments survive from a start with parallel spins.", "The band gap is indirect, from Γ to M. The least direct gap lies at M."], "on_the_method": {"known_error": "On compounds with a large volume per atom in our tests, it missed measured formation enthalpies by 0.06 eV per atom and volumes by 1.7% on average. Its competing phases and elements may have used any of our builds. Put on one zero, their energies agreed within 0.13 meV per atom in nine of ten, but about one magnetic run in fifty ended in another state."}}, "run_times": {"relaxation_and_ground_state": ["The learned potential PET-OMat, first guess at the structure, which DFT may not use (8 atoms): 7 s on 4 vCPUs (AMD EPYC).", "Our DFT code, r²SCAN+rVV10 single point, 2 runs (8 atoms): 15 s (225 k-points) and 18 s (36 k-points, spin-polarised) on 4 vCPUs (Intel Xeon).", "Our DFT code, r²SCAN+rVV10 relaxation (8 atoms, 36 k-points, 4 steps): 21 s on 4 vCPUs (Intel Xeon).", "Our DFT code, r²SCAN+rVV10 single point with band energies, 2 runs (8 atoms, 36 k-points): 12 s (bands at 11 k-points) and 28 s (bands at 59 k-points) on 4 vCPUs (Intel Xeon).", "Together these used 6.7 vCPU-minutes."]}}